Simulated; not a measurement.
{"formula": "GaHfMoO6", "space_group": "P4_2nm", "property": "orbital make-up of the electronic states", "method": {"name": "r²SCAN+U (U = 2.7 eV on Mo), with Löwdin's projections of the states", "program": "our DFT code", "known_error": "In our tests on eleven compounds of Cr to Ni, VASP's U, which acts on other orbitals than our DFT code's, gave the d states 1 to 9 points more of the valence edge, in one made the lowest empty state another band's, and moved the d states' centre up by up to 0.4 eV and the anion's p down by up to 0.6 in the five where those were compared, while another choice of orbitals often changes a share by 10 to 60% of itself."}, "notes": ["Our DFT code projects the states on free atoms' orbitals, made orthogonal by Löwdin's method, and our own script averages over energy, so counts and shares are approximate.", "A shell's centre is the mean energy of the middle 80% of its filled states, over all its element's atoms, and its marks are the means around their 10% and 90% points. Its count includes its share of the bonds, so a formally empty shell has one too.", "What a shell has below the lowest energy that is counted, as in the 2s bands of N, O and F, is left out, so its count can be short.", "Energies are from the valence-band top, and states are counted down to −12 eV, or −17 for Ga 4s. A shell may have gaps between its marks, so its centre is a mean and needn't be a level. Weight in a distant band can pull a mark far out, and the centre too.", "The U lowers the filled states of the shell that it acts on and raises the empty ones, so these figures depend on its size.", "The shares of the highest filled and the lowest empty state are means over any states that are degenerate with them. Those within 0.3 eV can differ, since a flatter band nearby can outweigh that state.", "The rest of the states lies in shells that aren't named, such as most elements' outer s, or in no orbital, as between the atoms. Most metals' empty p shells aren't projected on, so their neighbours' counts and shares take in part of that weight.", "These states are calculated without spin–orbit coupling, which would split Hf 5d.", "The remaining notes are on the crystal's structure and ground state.", "The gap in r²SCAN+U may be too narrow, but a U on Mo or W can also open a gap in a crystal that is really a metal.", "r²SCAN+U can choose the wrong magnetic order, or give one to a crystal that really has none.", "A U can give moments to a compound with one d electron that really has none, as it does the metal SrVO₃, and VO₂, whose ions really pair."], "caution": "The crystal's structure or ground state is in some doubt; see the notes after the results.", "structure": {"cell": {"a": 4.652, "c": 9.336}, "sites": [["Ga", "2a", 0, 0, 0], ["Hf", "2a", 0, 0, 0.3377], ["Mo", "2a", 0, 0, 0.6685], ["O", "4c", 0.188, 0.188, 0.8335], ["O", "4c", 0.2017, 0.2017, 0.5045], ["O", "4c", 0.2075, 0.2075, 0.1618]], "relaxed_in": "r²SCAN+U (U = 2.7 eV on Mo)", "starting_structure": "a calculated one from the Alexandria database"}, "values": {"filled_shells": {"Ga 4s": {"electrons_per_atom": 0.5, "centre_eV": -6.43, "lower_mark_eV": -7.4, "upper_mark_eV": -2.8}, "Ga 4p": {"electrons_per_atom": 0.7, "centre_eV": -4.65, "lower_mark_eV": -6.1, "upper_mark_eV": -2.4}, "Hf 5d": {"electrons_per_atom": 1.6, "centre_eV": -4.0, "lower_mark_eV": -6.1, "upper_mark_eV": -2.0}, "Mo 4d": {"electrons_per_atom": 3.4, "centre_eV": -4.1, "lower_mark_eV": -6.4, "upper_mark_eV": -0.4}, "O 2p": {"electrons_per_atom": 4.9, "centre_eV": -3.12, "lower_mark_eV": -5.7, "upper_mark_eV": -1.3}}, "shares_within_0.3_eV_of_the_valence_band_top_percent": {"Mo 4d": 50, "O 2p": 41, "Ga 4s": 2, "Ga 4p": 2, "Hf 5d": 1, "the rest": 4}, "shares_within_0.3_eV_of_the_conduction_band_bottom_percent": {"Mo 4d": 64, "O 2p": 25, "Hf 5d": 5, "Ga 4p": 1, "Ga 4s": 1, "the rest": 3}, "shares_of_the_highest_filled_state_percent": {"Mo 4d": 50, "O 2p": 42, "Ga 4p": 2, "Ga 4s": 1, "Hf 5d": 1, "the rest": 3}, "shares_of_the_lowest_empty_state_percent": {"Mo 4d": 67, "O 2p": 23, "Ga 4p": 4, "Hf 5d": 1, "the rest": 4}}, "ground_state": {"method": "r²SCAN+U", "program": "our DFT code", "energy_above_hull_meV_per_atom": 49, "magnetic_order": "antiferromagnetic"}, "notes_on_the_results": {"notes": ["The remaining notes are on the crystal's structure and ground state.", "The electrons with a U may settle in several states, and this is the lowest that a search found in this cell."]}, "run_times": {"this_property": ["Our DFT code, r²SCAN+U single point with density of states (18 atoms, 108 k-points, 864-point k-mesh for the density of states, spin-polarised): 1.8 min on 16 vCPUs (AMD EPYC)."]}}